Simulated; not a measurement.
{"formula": "BaTi5O11", "space_group": "P2_1/c", "property": "the electronic and static permittivities, Born charges and optical vibrations at Γ", "method": {"name": "the dielectric response, starting from the crystal as relaxed in PBE0", "program": "our DFT code", "run_in": "PBE0", "by_quantity": ["birefringence: PBE0, of the electrons alone, at long wavelengths; in size", "refractive index: PBE0, of the electrons alone, at long wavelengths"], "in_general": "Perturbation theory gives the electronic permittivity and, except in most magnets, the Born charges. Where it can't take the ground state's functional, another stands in. Harmonic vibrations give the ions' part. Against measurements, r²SCAN's electronic permittivity was typically 5% off (HSE06's 2%), at worst 31% high or 66% low, and the top frequency 3%. Across 120 crystals, r²SCAN's static permittivity was typically 4% off below 20, and 21% above. Our DFT code gives the electrons' response and force constants. A repeat uses VASP. Our own scripts take slopes where runs give only forces or Berry phases, impose symmetry and sum rules, find the modes, and apply Gonze and Lee's formulas.", "caveats": ["Our DFT code calculated the response to a field and the vibrations at Γ by perturbation theory in PBE0, for the relaxed crystal. The force constants come from a coarser k-mesh than usual, and are corrected by the change that r²SCAN shows between the two. The field's k-mesh was a little too coarse. So the response is corrected by two thirds of the change that r²SCAN shows from that mesh to a converged one, since HSE06's electronic permittivity changed by about that share in our tests.", "Those differ slightly, which adds to the error of any difference between the runs, and can by itself fail a check."]}, "values": {"electronic_permittivity": 4.87, "static_permittivity": 49.7, "refractive_index": 2.206, "birefringence": 0.061, "lowest_optical_vibration_at_Γ_in_cm⁻¹": 54, "highest_vibration_at_Γ_without_the_longitudinal_shift_in_cm⁻¹": 865, "highest_vibration_at_Γ_with_the_longitudinal_shift_in_cm⁻¹": 887}, "structure": {"cell": {"a": 7.526, "b": 14.056, "c": 9.933, "beta": 130.31}, "sites": [["Ba", "4e", 0.0375, 0.0815, 0.2392], ["Ti", "4e", 0.0257, 0.661, 0.6571], ["Ti", "4e", 0.2385, 0.176, 0.6891], ["Ti", "4e", 0.2974, 0.6613, 0.0528], ["Ti", "4e", 0.475, 0.5098, 0.7294], ["Ti", "4e", 0.4893, 0.174, 0.0691], ["O", "4e", 0.0213, 0.6046, 0.8413], ["O", "4e", 0.0123, 0.7473, 0.0076], ["O", "4e", 0.2111, 0.5716, 0.6715], ["O", "4e", 0.2339, 0.239, 0.8699], ["O", "4e", 0.2468, 0.0871, 0.0236], ["O", "4e", 0.2688, 0.7405, 0.8761], ["O", "4e", 0.2824, 0.0831, 0.5861], ["O", "4e", 0.3016, 0.591, 0.2299], ["O", "4e", 0.4788, 0.2409, 0.2416], ["O", "4e", 0.4988, 0.0986, 0.9115], ["O", "4e", 0.5066, 0.5744, 0.1086]], "relaxed_in": "PBE0", "starting_structure": "a measured one from the Crystallography Open Database"}, "notes_on_the_results": {"notes": ["Our DFT code calculated the response to a field and the vibrations at Γ by perturbation theory in PBE0, for the relaxed crystal. The force constants come from a coarser k-mesh than usual, and are corrected by the change that r²SCAN shows between the two. The field's k-mesh was a little too coarse. So the response is corrected by two thirds of the change that r²SCAN shows from that mesh to a converged one, since HSE06's electronic permittivity changed by about that share in our tests. Uncorrected, its mean is 4.84.", "Electronic permittivity ε∞, with the ions held: 4.87 along b, and from 4.73 to 5.00 in the plane of a and c, with a mean of 4.87. Well below the gap and above the vibrations, the mean gives a refractive index of 2.206, and the birefringence is 0.061.", "Born charges in e, as means over directions, with their range over an element's sites: Ba +2.97, Ti +5.16 to +5.95, O −3.01 to −2.55.", "Static permittivity, with the ions free and the cell held: 48.6 along b, and from 40.7 to 59.9 in the plane of a and c, with a mean of 49.7. Of the 44.9 that the ions add to the mean, 4.63 comes from the vibration at 162 cm⁻¹ (kinetic energy 49% O and 47% Ti), 4.06 from that at 170 cm⁻¹ (56% Ti and 43% O) and 3.70 from that at 104 cm⁻¹ (46% Ti, 35% Ba and 19% O). The lowest vibration that adds 0.1 or more is at 67 cm⁻¹ (82% Ba and 13% Ti), and adds 0.10. The polar vibrations' mean frequency, weighted by what each adds and taken over inverse squares, is 158 cm⁻¹.", "Optical vibrations at Γ, without the longitudinal shift, run from 54 to 865 cm⁻¹, and number 201. The lowest one's kinetic energy is 56% Ba, 33% Ti and 11% O, and the highest one's 79% O and 21% Ti. With the field that a long polar wave brings, the highest frequency in any direction is 887 cm⁻¹."]}, "run_times": {"this_calculation": ["Our DFT code, PBE0 DFPT Γ-point phonons with their ground state (68 atoms, 6 k-points): 4.1 h on 32 vCPUs (AMD EPYC).", "Our DFT code, r²SCAN DFPT Γ-point phonons with their ground state, 2 runs (68 atoms): 3.7 min (6 k-points) and 12 min (12 k-points) on 16 vCPUs.", "Our DFT code, PBE0 single point (68 atoms, 4 k-points): 34 s on 16 vCPUs (AMD EPYC).", "Our DFT code, PBE0 DFPT permittivity and Born charges with their ground state (68 atoms, 4 k-points): 12 min on 32 vCPUs (AMD EPYC).", "Our DFT code, r²SCAN DFPT permittivity and Born charges with their ground state (68 atoms, 4 k-points): 7.1 min on 16 vCPUs (Intel Xeon).", "Our DFT code, r²SCAN DFPT permittivity and Born charges with their ground state (68 atoms, 12 k-points, further k-points of its own for the field's response): 2.5 min on 16 vCPUs (Intel Xeon).", "Together these used 145 vCPU-hours."]}}